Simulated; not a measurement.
{"formula": "HgIn2NpCl6", "space_group": "R3", "property": "relaxed structure and formation energy", "method": {"name": "r²SCAN+U (U = 1 eV on Np)", "program": "dft", "known_error": "On 18 oxides and halides of Np and Pu in our tests, each left out of the fit of its elements' energies, it missed measured formation enthalpies by 0.04 eV per atom on average, but, partly against estimated enthalpies, it put some halides 0.05 to 0.27 too low."}, "notes": ["A learned potential took the relaxation's first steps, and DFT finished it. No distortion of lower symmetry was looked for, except any that an order of spins or orbitals brings, so the crystal may be unstable against one.", "The values with spin–orbit coupling rest on a further run, with no atom moved and the spins started along c. All the others leave it out.", "The hull is built from a list of measured and predicted phases of these elements, in the same method. Most of those were relaxed by a learned potential and then loosely by DFT, which in a few left the potential's cell as it was.", "The energies of the metals with a U, and of O₂, F₂ and Cl₂, each have a shift that is fitted to measured formation enthalpies.", "In our tests on halides, partly against estimated enthalpies, the method favoured trivalent Np too much, by up to 0.25 eV per atom, which bears on the energy above the hull.", "A label such as In1 counts that element's sites, in the structure's order.", "Our list of phases has no other structure of this formula, so none was compared.", "The moments on neptunium are the spins alone, without the orbital moment, which opposes the spin and is usually as large or larger. The real moments on neptunium, and their order, may be quite different, or they may vanish.", "Neptunium has no stable isotope, so this crystal is radioactive.", "The formation energy isn't corrected for spin–orbit coupling.", "In our tests on NpO₂ and PuO₂, the gap in r²SCAN+U was 0.9 to 1.4 eV too narrow (against the measured gaps in McCleskey et al., J. Appl. Phys. 113, 013515, 2013).", "r²SCAN+U can choose the wrong magnetic order, or give one to a crystal that really has none."], "caution": "Some of these results are doubtful; see the notes after them.", "values": {"formation_energy_eV_per_atom": -1.406, "energy_above_hull_meV_per_atom": 152, "band_gap_eV": 1.37, "gap_is_direct": false, "least_direct_gap_eV": 1.43, "density_g_per_cm3": 3.95, "volume_Å3_per_atom": 36.97, "magnetic_order": "ferromagnetic", "kind_of_order_is_decided_in_this_method": false, "net_moment_μB_per_formula_unit": 3.0, "band_gap_with_spin_orbit_eV": 1.32, "dimensions_of_bonding": 3, "is_polar": true, "nearest_neighbours_Å": {"Np–Cl": 2.62, "In–Cl": 3.06, "Hg–In": 3.47}, "neighbours": {"Hg": "1 In at 3.47 Å", "In1": "6 Cl (3 at 3.08 and 3 at 3.30 Å) and 1 Hg at 3.47 Å", "In2": "6 Cl (3 at 3.06 and 3 at 3.36 Å)", "Np": "6 Cl at 2.62 Å [NpCl₆ octahedron]", "Cl1": "1 Np at 2.62 Å and 2 In at 3.06 and 3.30 Å", "Cl2": "1 Np at 2.62 Å and 2 In at 3.08 and 3.36 Å"}, "lowest_mixture_of_other_formulas": [{"formula": "In2Cl3", "space_group": "P2_12_12_1", "share_of_atoms": 0.5, "formation_energy_eV_per_atom": -1.146, "structure_is_by_analogy": true}, {"formula": "NpCl3", "space_group": "P6_3/m", "share_of_atoms": 0.4, "formation_energy_eV_per_atom": -2.461, "structure_is_from": "the Materials Project"}, {"formula": "Hg", "share_of_atoms": 0.1}], "energy_above_that_mixture_meV_per_atom": 152}, "structure": {"cell": {"a": 7.493, "c": 22.812}, "sites": [["Hg", "3a", 0, 0, 0], ["In", "3a", 0, 0, 0.1519], ["In", "3a", 0, 0, 0.6884], ["Np", "3a", 0, 0, 0.507], ["Cl", "9b", 0.0797, 0.3193, 0.4418], ["Cl", "9b", 0.1061, 0.7572, 0.2407]], "relaxed_in": "r²SCAN+U (U = 1 eV on Np)", "before_relaxation": {"source": "a calculated one from the Alexandria database", "space_group": "R3", "cell": {"a": 7.844, "c": 21.898}, "sites": [["Hg", "3a", 0, 0, 0], ["In", "3a", 0, 0, 0.1629], ["In", "3a", 0, 0, 0.6932], ["Np", "3a", 0, 0, 0.5054], ["Cl", "9b", 0.0345, 0.2937, 0.4392], ["Cl", "9b", 0.0991, 0.7244, 0.2439]]}}, "notes_on_the_results": {"notes": ["Another state ties with parallel spins, which are shown by convention.", "Through its 6 Cl, In1 shares edges with 3 Np, and corners with 6 In (In–Cl–In 111 to 159°). Through its 6 Cl, In2 shares a face with 1 Np, and corners with 6 In (In–Cl–In 111 to 159°) and 3 Np. Through its 6 Cl, Np shares a face with 1 In, edges with 3 In, and corners with 3 In. That count leaves out Hg.", "The formation energy is relative to solid Hg, tetragonal In, Np's fitted energy and Cl₂'s fitted energy.", "The magnetic order is undecided, since the lowest states are too close to rank with confidence. The spins lie 7.5 Å or more apart and hardly couple, so they would be paramagnetic at all but the lowest temperatures.", "The gap depends on the order: in r²SCAN+U and on the same k-points, another state, with opposed spins and no net moment, has a gap that is 0.05 eV wider.", "Occupations of the f shells' natural orbitals, out of 1 for each spin, with U = 1 eV on Np: Np, majority 1.00 × 3, 0.15 × 3, 0.00 and minority 0.10 × 3, 0.03 × 3, 0.00. These 5f orbitals are found without spin–orbit coupling, which would mix them, so the real states are combinations of them.", "The electrons with a U may settle in several states, and this is the lowest that a search found in this cell.", "The band gap is indirect, from Γ to the zone-boundary point k = (0, 0.5, 1). Both edges of the gap belong to the majority spin. The least direct gap within one spin lies at a point near k = (0.12, 0.04, 0). Here k is in the reciprocal axes of the conventional cell."]}, "run_times": {"relaxation_and_ground_state": ["The learned potential PET-OMat, first guess at the structure, which DFT may not use (10 atoms): 11 s on 4 vCPUs (Intel Xeon).", "r²SCAN+U single point, 8 runs: from 35 s (10 atoms, 16 k-points, spin-polarised, light settings) to 3.1 min (10 atoms, 3×3×3 k-mesh, spin-polarised) on 4 vCPUs (Intel Xeon), summing to 11 min.", "r²SCAN+U single point, 2 runs (20 atoms, 16 k-points, spin-polarised, light settings): 50 s each on 16 vCPUs (Intel Xeon).", "r²SCAN+U search for the lowest filling of the orbitals, 2 runs (10 atoms, 2×2×2 k-mesh, spin-polarised, light settings): 28 to 56 s each on 4 vCPUs (Intel Xeon).", "r²SCAN+U relaxation, 4 runs (spin-polarised): from 42 s (10 atoms, 128 k-points, 2 steps) to 3.6 min (20 atoms, 64 k-points, 2 steps) on 16 vCPUs, summing to 9.3 min.", "r²SCAN+U single point with band energies, 4 runs (10 atoms, 128 k-points, spin-polarised): from 22 s (bands at 41 k-points) to 63 s (bands at 51 k-points) on 16 vCPUs, summing to 2.8 min.", "r²SCAN+U single point with band energies (10 atoms, 25 k-points, bands at 17 k-points, spin-polarised): 1.8 min on 4 vCPUs (Intel Xeon).", "r²SCAN+U+SOC single point with band energies (10 atoms, 25 k-points, bands at 17 k-points): 36 s on 16 vCPUs (AMD EPYC).", "Together these used 4.8 vCPU-hours."]}}